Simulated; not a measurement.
{"film": "Ir", "face": "Ir(111)", "precursor": "Ir(MeCp)(chd)", "co_reactants": ["(CH3)3CNH2"], "abbreviations": {"MeCpH": "1-methylcyclopentadiene, C6H8", "MeCp": "methylcyclopentadienyl, C6H7", "chd": "1,3-cyclohexadiene, C6H8", "C6H6": "benzene, C6H6"}, "about": "A calculated cycle of thermal atomic layer deposition (ALD), in growth on one face of the film itself, so it says nothing of nucleation on another material. Its values are calculated, and use a measurement only where they say so. The precursor and the process may never have been tried, and volatility wasn't calculated. * marks an adsorbed species, (g) a gas and (s) a solid. Formulas show which atoms are joined, and no multiple bonds.", "caveat": "In rev-vdW-DF2's tests of this slab with Cl, CO and an adatom, a finer k-mesh than the energies' moved an energy of adsorption by up to 0.02 eV (1.0%), a wider cell (where the site was the same) by 0.05 eV (2.3%), and more held layers by 0.06 eV (2.9%), where the percentages are of those energies' mean size.", "series": ["Thermal ALD on Ir(111) with (CH3)3CNH2, in which the metal's precursor changes", "Thermal ALD on Ir(111) from Ir(MeCp)(chd), in which the co-reactant changes", "Thermal ALD from Ir(MeCp)(chd) and (CH3)3CNH2, in which the film or its face changes"], "conditions": "Ir(MeCp)(chd) at 10 Pa for 2 s, then (CH3)3CNH2 at 100 Pa for 10 s, each followed by 5 s in vacuum.", "method": {"slab": "The slab was cut from the crystal at rev-vdW-DF2's lattice (a = 3.859 Å), and is 11.1 Å thick, with its lowest 67% of atoms held.", "dft": "Plane-wave PAW DFT in our DFT code. Each adsorbed fragment and each step was calculated alone on a slab about 11 to 14 Å wide. Learned potentials proposed poses and paths, and rev-vdW-DF2 gave the structures and the adsorbates' harmonic vibrations. r²SCAN+rVV10, optB88-vdW and RPBE are single points on those. optB88-vdW is close kin to rev-vdW-DF2, so their agreement shows little. RPBE has no dispersion, and can leave a molecule unbound on those structures, which acts as a false barrier to its landing, so its kinetics means little for bulky precursors.", "network": "The steps were listed by rule: the loss of each ligand, the scissions of small fragments, chosen transfers of H and of ligands, and the ways to volatile products. A step outside that list may be faster. A metal complex or silane that any of our cycles doses is taken only in the pose in which it lands, even where a step makes it on the face. Some have a form that is lower by 0.2 to about 2 eV, so such a step can be far too slow. A larger ligand breaks down only by the one or two routes that a rough search with the learned potential PET-MAD found easiest, and takes H in one order. That choice matters: for one Ru precursor, adding other cycles' carbon fragments cut the growth 7 to 600 times, and the precursor's own deposition thousands of times.", "rates": "Harmonic transition-state theory, on the adsorbates' own modes less a saddle's lowest, with those under 50 cm⁻¹ raised to that, and ideal gases with their full entropy. There's no tunnelling, and equivalent paths count once. Diffusion and a molecule's landing in its adsorbed state are assumed to have no barrier. An atom joins or leaves a solid, with no barrier, as a bare adatom. On a flat face a lone one usually lies well above the solid, so the last ligand may leave more easily at a real step or island. A metal atom can also do so with one of the face's O, as at a kink, and in a further run with one halogen. Either can give etching, which may or may not be real. Where DFT's layers of a compound film's own elements, or of Al or Zn, gather into islands, atoms also pass straight between those and the solids, which can speed etching as well as growth, though a step's values are a lone adatom's. Other atoms first have to leave theirs.", "simulation": "Our own mean-field rate equations, with 15 sites a nm² and nothing fitted to measurements, ran from the clean face for up to 100 cycles. Residues can go on building up for thousands, so even a growth that isn't marked as still changing may later fall, or stop. By-products never return, one with a metal, Si or B but no C or H leaves no faster than its vapour pressure in that functional allows (where it isn't also a reactant, and the calculated solids and 100 Pa of O2 can make it up; RPBE's is often many powers of ten above the others', and can give false etching), and the face keeps its structure. In a cycle, residues stay on top and block the face, and a solid that their chemical potentials favour is only noted. The precursor was also run by itself, on the steps that all its cycles on this face share, and once more with its metal's carbides, nitrides, oxides and phosphides free to grow and one atomic layer of the film within reach. Any carbon of its own can also become graphite, with no barrier, in a third such run, and in no other. In those three its own O, and its N except on a nitride, are crowded as its other fragments are. No other solid has a surface of its own, so the model can miss the growth of an oxide that ends a real window. The cycles ended sooner only where they repeated exactly, or were very slow to integrate. Any others are marked as still changing if their deposit varied by over 5% plus 0.005 atoms a nm² in the last 30, unless they swing. A swing's mean can depend on the time steps. Bare foreign adatoms that are under 1e-20 a site name no solid, unless the face also holds islands of them, or bare carbon chains.", "crowding": "A fragment's binding weakens as in DFT's layers of it, or of one with the same two or more atoms other than H, and steeply beyond the densest, which a small cell can make too sharp for a large ligand. Any other, and NH3, is raised by the layer's spreading pressure times its van der Waals footprint, and if it's volatile by at most its binding. Any attraction in DFT's layers is left out, unless single atoms gather into islands. A gas with a calculated vapour pressure counts as volatile above 1e-4 Pa, a sharp switch that can itself start or stop the growth. Only this cycle's own layers lend their curves, so another cycle on this face may crowd the same fragment differently. A molecule that may lie on top of the layer takes almost no room, so one that evaporates slowly can pile up past a layer. A metal complex's saddle is raised as its reactants are, and any other by the mean of its two sides. There are no hydrogen bonds between unlike species, so NH3 and H2O are hindered too much. In 5678 of our rev-vdW-DF2 calculations of a fragment or a saddle in a layer of another, made after this rule was chosen, the mean rise was 0.52 eV, and 0.80 eV by this rule, whose mean error was 0.50 eV (77% of the rises' mean size). 40% of those layers were of O, CO, Cl or F, and 75% on pure metals. A full layer can jam, since a step's products need their whole size in it, which can give a false lack of growth. Growth can be very sensitive to those sizes: making one residue 7% smaller cut one cycle's a hundredfold, and giving fragments that differ only in H their own sizes, in place of one, moved some onsets by over 200 K, in several functionals alike. The model also assumes that H crowds only H, that bare metal atoms crowd only each other, that a co-reactant's own O, N, halogen, Si, B, Al or Zn species crowd only each other (but for O beside a halide or oxide precursor), and that all the rest crowd each other. In DFT's layers those groups do crowd each other. The assumption stands in for a real layer's defects and for reactions on top of it, so the groups' amounts can add up to more than a real face holds. One further run has a single group. Where a layer was calculated in two cells, and its lone fragment binds more strongly in the wider one than in the narrower, that gain counts as part of the crowding here, also for the fragments that take its curve, and so isn't in the printed steps."}, "checks_against_measurements": ["This model missed our pass mark against published processes (70% of each outcome right, and temperatures within 50 K, better than guessing their median and 75% in order). So did an earlier version, whose cases guided its changes. It ran at its own doses, on flat faces, and is fitted to no case, but wasn't built blind to any. Growth counted, self-limited or not, at any temperature that the paper tried, unless one foreign solid stayed favoured. The figures are rev-vdW-DF2's. Its new cases are too few for a pass. Of 6 processes that grew the metal, it grew it in 3, but all of those are just old cases with one more dose. In 6 that grew an oxide or a nitride, it grew no metal, but nothing else either. For 7 precursors, its temperatures of decomposition were a mean 219 K from the published ones (42% of the absolute temperature; +162 K with its sign), or 120 K (23%; +40 K) if their carbon can become graphite, against 85 K for guessing their median. Many of the published ones are only upper bounds, and one is disputed. On the old cases, which are no test of the changes, it grew the metal in 19 of the 24 that did (RPBE in 4, and rev-vdW-DF2 in 2 if every adsorbate crowds every other), and wrongly in 3 of the 11 that didn't. It was off by 78 K (16%; +58 K) in 18 lowest reported temperatures of growth, against 47 K for guessing, and by 267 K (50%; +255 K) in 8 of decomposition, or 126 K (24%; +37 K) with graphite, against 86 K. Temperatures outside 50 to 650 °C count as those ends, and without graphite 9 of the 15 precursors didn't decompose below 650 °C. Most of the processes that grew the metal burn the ligands of Ru, Rh or Ir, and none confirms the model's growth from a chloride, or of a silicide or an aluminide.", "Against the tabulated enthalpies of 26 whole reactions of 12 precursors (halides, carbonyls and RuO₄), for each molecule of precursor, the mean absolute error was 1.57 eV (47% of the mean size) in rev-vdW-DF2, 1.59 (47%) in r²SCAN+rVV10, 1.94 (57%) in optB88-vdW and 1.76 (52%) in RPBE. Every one was too far uphill in every method, so the methods' spread doesn't show this error. VASP repeated three of them in all but RPBE, and was a further 0.05 to 0.36 eV uphill (2% to 13% of the error). In rev-vdW-DF2, 93 differences between them of over 0.3 eV (5.1 on average) were 15% off, and 95% had the right sign. So rev-vdW-DF2 missed our pass mark (0.5 eV and 15%). For 3 that burn two precursors' ligands, the mean absolute error was 5.53 eV (8.9% of the mean size) in rev-vdW-DF2, 4.46 (7.1%) in r²SCAN+rVV10, 5.67 (9.1%) in optB88-vdW and 4.88 (7.8%) in RPBE. So rev-vdW-DF2 missed our pass mark (the same).", "Against 15 barriers of small molecules on Ru, Rh, Ir and NiAl, derived from measurements (three are those of functionals that match molecular beams, one of them RPBE), the mean absolute error was 0.41 eV (46% of the mean size) in rev-vdW-DF2, 0.50 (55%) in r²SCAN+rVV10, 0.35 (39%) in optB88-vdW and 0.16 (18%) in RPBE. On average rev-vdW-DF2 put the 7 from the gas 0.56 eV (77%) too low, the 5 splittings on the surface 0.29 eV (31%) too low and the 3 recombinations 0.28 eV (22%) too high. In rev-vdW-DF2, 29 differences between them of over 0.2 eV (0.87 on average) were 58% off, and 86% had the right sign. So rev-vdW-DF2 missed our pass mark (0.2 eV and 25%, with differences under 50% off and 85% right in sign). RPBE met it. Trends between faces are barely tested. No measured case had a halogen, a precursor or a large ligand, or was on Mo or a silicide.", "Against 9 binding energies of H, O and small molecules on Ru, Rh and Ir, derived from measurements, the mean absolute error was 0.33 eV (29% of the mean size) in rev-vdW-DF2, 0.49 (43%) in r²SCAN+rVV10, 0.33 (29%) in optB88-vdW and 0.29 (25%) in RPBE. In rev-vdW-DF2, all of them were too strong. RPBE's error is mostly that of NH₃ and two alkanes, which it binds too weakly or not at all. In rev-vdW-DF2, 7 differences between them of over 0.2 eV (0.61 on average) were 25% off, and 100% had the right sign. So rev-vdW-DF2 missed our pass mark (0.2 eV and 25%, with differences under 50% off and 85% right in sign). Trends between faces are barely tested. No measured case had a halogen, a precursor or a large ligand, or was on Mo or a compound."], "this_network": {"fragments": 99, "steps": {"with a saddle": 138, "with an estimated top": 4}, "layers": 13}, "how_steps_are_given": "Each functional's list is the reaction energy and the barrier (electronic, in eV), and log10 of the rate constant per second at 200, 300 and 400 °C. All are for the bare face, and count from reactants that lie apart, so crowding changes them. A rate is the constant times each reactant's coverage, and a landing's is for one site at its dose's pressure. The bonds and the prefactor are rev-vdW-DF2's, and the prefactor goes with the electronic barrier at 300 °C. The lists of fastest steps rank only scissions, chosen transfers and desorption, and not additions or most other reverse steps, which may be faster.", "cycle": {"simulation": "rev-vdW-DF2's at 400 °C", "outcome": "no growth of Ir, with solid C favoured", "route": "A closed route for one unit of film, which doesn't run at any useful rate. It's pieced together from the commonest steps in any of that simulation's cycles, with a preference for taking up a co-reactant and for ordinary by-products.", "net": {"reaction": "Ir(MeCp)(chd)(g) + 9/4 (CH3)3CNH2(g) → Ir(s) + 75/8 C2H4(g) + 9/4 HCN(g)", "electronic energy, and free energy at 200, 300 and 400 °C with each gas at 1 bar, in eV": {"rev-vdW-DF2": [9.87, 2.27, 0.87, -0.52], "r²SCAN+rVV10": [10.8, 3.2, 1.8, 0.41], "optB88-vdW": [9.24, 1.63, 0.23, -1.15], "RPBE": [7.44, -0.17, -1.57, -2.96]}, "agreement": "The functionals disagree on the sign at 300 °C, where they differ by up to 3.37 eV, or 302% of its mean size.", "by_other_methods": {"about": "Enthalpy at 298 K, partly from measurement. The gases and the solid's free atoms are in each method, in Gaussians, with rev-vdW-DF2's vibrations. The atoms condense by their elements' measured enthalpies of sublimation (CRC Handbook, 2000), and a compound forms from its elements in rev-vdW-DF2. It has no spin–orbit coupling, whose lowering of a heavy atom would put deposition further downhill. No rate or simulation uses it. Against the tabulated enthalpies of 12 reductions of gaseous halides and oxides by H₂, the mean absolute error was 0.46 eV (20% of the mean size) in ωB97M-V, 0.55 (23%) in ωB97M(2) and 0.35 (15%) in CCSD(T). So ωB97M-V missed our pass mark (0.5 eV and 15%). On the 26 reactions by which the slabs' methods were checked, the mean absolute error was 0.72 eV (21% of the mean size) in ωB97M-V, 0.85 (25%) in ωB97M(2) and 0.32 (9.4%) in CCSD(T). On the 3 that burn ligands, the mean absolute error was 1.68 eV (2.7% of the mean size) in ωB97M-V, 1.68 (2.7%) in ωB97M(2) and 0.32 (2.1%) in CCSD(T) (on the 1 that gave a value). No scored case had Rh or Ir.", "enthalpy_at_25_°C_eV": {"CCSD(T)": 8.85, "ωB97M-V": 9.11, "ωB97M(2)": 9.95}}}, "doses": [{"dose": "Ir(MeCp)(chd)", "sum": "Ir(MeCp)(chd)(g) + 1/16 CCHCHC* + 9/4 N* → Ir(s) + 2 CCHCHCHC* + 9/4 HCN(g) + 55/8 H*", "steps": [{"step": "Ir(MeCp)(chd)(g) → Ir(MeCp)(chd)*", "rev-vdW-DF2": [-1.18, 0.0, 3.6, 3.6, 3.6], "r²SCAN+rVV10": [-1.57, 0.0, 3.6, 3.6, 3.6], "optB88-vdW": [-1.26, 0.0, 3.6, 3.6, 3.6], "RPBE": [0.53, 0.53, -7.6, -6.5, -5.7]}, {"step": "Ir(MeCp)(chd)* → Ir(cyclo[CH2CHCHCHCHCH])(MeCp)* + H*", "rev-vdW-DF2": [-2.83, 0.49, 8.9, 9.8, 10.4], "r²SCAN+rVV10": [-3.16, 0.63, 7.4, 8.5, 9.3], "optB88-vdW": [-2.6, 0.49, 9.0, 9.8, 10.4], "RPBE": [-1.2, 0.03, 13.0, 13.1, 13.1], "bonds_at_the_saddle": "C–H 1.60 Å", "log10_prefactor": 14.1}, {"step": "Ir(cyclo[CH2CHCHCHCHCH])(MeCp)* → Ir(MeCp)* + cyclo[CH2CHCHCHCHCH]*", "rev-vdW-DF2": [-0.78, 0.68, 6.1, 7.5, 8.5], "r²SCAN+rVV10": [-0.84, 0.73, 5.6, 7.1, 8.2], "optB88-vdW": [-0.82, 0.63, 6.7, 8.0, 8.9], "RPBE": [-1.55, 0.23, 10.9, 11.5, 11.9], "bonds_at_the_saddle": "Ir–C 2.55 Å", "log10_prefactor": 13.5}, {"step": "Ir(MeCp)* → Ir(cyclo[C(CH2)CHCHCHCH])* + H*", "rev-vdW-DF2": [0.12, 0.96, 3.4, 4.9, 6.0], "r²SCAN+rVV10": [0.01, 1.03, 2.7, 4.4, 5.5], "optB88-vdW": [0.18, 0.98, 3.2, 4.8, 5.9], "RPBE": [0.49, 1.1, 1.9, 3.7, 5.0], "bonds_at_the_saddle": "C–H 1.94 Å", "log10_prefactor": 13.4}, {"step": "Ir(cyclo[C(CH2)CHCHCHCH])* → Ir* + cyclo[C(CH2)CHCHCHCH]*", "rev-vdW-DF2": [0.07, 1.01, 1.9, 3.5, 4.7], "r²SCAN+rVV10": [0.05, 1.06, 1.4, 3.1, 4.4], "optB88-vdW": [0.14, 1.14, 0.5, 2.4, 3.8], "RPBE": [0.63, 1.66, -5.0, -2.1, -0.1], "bonds_at_the_saddle": "Ir–C 2.20 Å", "log10_prefactor": 12.5}, {"step": "cyclo[CH2CHCHCHCHCH]* → C6H6* + H*", "rev-vdW-DF2": [-0.47, 0.44, 9.3, 9.9, 10.4], "r²SCAN+rVV10": [-0.54, 0.41, 9.6, 10.2, 10.6], "optB88-vdW": [-0.41, 0.54, 8.2, 9.0, 9.6], "RPBE": [-0.35, 0.55, 8.1, 9.0, 9.6], "bonds_at_the_saddle": "C–H 1.50 Å", "log10_prefactor": 13.8}, {"step": "cyclo[C(CH2)CHCHCHCH]* → cyclo[C(CH)CHCHCHCH]* + H*", "rev-vdW-DF2": [0.59, 1.1, 2.6, 4.4, 5.7], "r²SCAN+rVV10": [0.54, 1.11, 2.6, 4.4, 5.7], "optB88-vdW": [0.68, 1.21, 1.4, 3.4, 4.9], "RPBE": [0.67, 1.19, 1.7, 3.7, 5.1], "bonds_at_the_saddle": "C–H 1.51 Å", "log10_prefactor": 14.1}, {"step": "C6H6* → cyclo[CCHCHCHCHCH]* + H*", "rev-vdW-DF2": [0.56, 1.2, 2.2, 4.2, 5.7], "r²SCAN+rVV10": [0.47, 1.16, 2.6, 4.5, 5.9], "optB88-vdW": [0.62, 1.29, 1.2, 3.4, 4.9], "RPBE": [0.6, 1.26, 1.6, 3.7, 5.2], "bonds_at_the_saddle": "C–H 1.58 Å", "log10_prefactor": 14.7}, {"step": "cyclo[C(CH)CHCHCHCH]* → cyclo[C(C)CHCHCHCH]* + H*", "rev-vdW-DF2": [0.02, 0.63, 7.7, 8.7, 9.4], "r²SCAN+rVV10": [-0.04, 0.61, 8.0, 8.9, 9.6], "optB88-vdW": [0.08, 0.71, 6.9, 8.0, 8.8], "RPBE": [0.07, 0.69, 7.1, 8.2, 9.0], "bonds_at_the_saddle": "C–H 1.49 Å", "log10_prefactor": 14.3}, {"step": "cyclo[CCHCHCHCHCH]* → cyclo[CCCHCHCHCH]* + H*", "rev-vdW-DF2": [0.26, 1.01, 3.8, 5.6, 6.9], "r²SCAN+rVV10": [0.37, 1.17, 2.1, 4.2, 5.7], "optB88-vdW": [0.09, 0.84, 5.6, 7.1, 8.1], "RPBE": [-0.25, 0.51, 9.1, 10.0, 10.7], "bonds_at_the_saddle": "C–H 1.23 Å", "log10_prefactor": 14.5}, {"step": "cyclo[CCCHCHCHCH]* → CCHCHCHCHC*", "rev-vdW-DF2": [-0.6, 1.0, 3.3, 5.1, 6.3], "r²SCAN+rVV10": [-0.85, 1.04, 2.9, 4.7, 6.0], "optB88-vdW": [-0.36, 1.08, 2.5, 4.4, 5.7], "RPBE": [-0.09, 1.03, 3.0, 4.8, 6.1], "bonds_at_the_saddle": "C–C 1.85 Å", "log10_prefactor": 13.9}, {"step": "cyclo[C(C)CHCHCHCH]* → cyclo[C(C)CCHCHCH]* + H*", "rev-vdW-DF2": [0.34, 0.98, 4.6, 6.3, 7.4], "r²SCAN+rVV10": [0.34, 1.02, 4.2, 5.9, 7.1], "optB88-vdW": [0.28, 0.96, 4.9, 6.5, 7.6], "RPBE": [0.17, 0.84, 6.1, 7.5, 8.5], "bonds_at_the_saddle": "C–H 1.47 Å", "log10_prefactor": 14.9}, {"step": "cyclo[C(C)CCHCHCH]* → CCHCHCHCC*", "rev-vdW-DF2": [-0.29, 0.95, 4.1, 5.8, 7.0], "r²SCAN+rVV10": [-0.3, 1.03, 3.2, 5.1, 6.4], "optB88-vdW": [-0.37, 0.93, 4.3, 6.0, 7.2], "RPBE": [-0.51, 0.8, 5.7, 7.1, 8.2], "bonds_at_the_saddle": "C–C 1.96 Å", "log10_prefactor": 14.2}, {"step": "CCHCHCHCHC* → CCHCHCHCC* + H*", "rev-vdW-DF2": [0.47, 1.58, -1.3, 1.4, 3.4], "r²SCAN+rVV10": [0.55, 1.74, -3.0, 0.0, 2.2], "optB88-vdW": [0.34, 1.5, -0.5, 2.1, 4.0], "RPBE": [0.12, 1.29, 1.7, 4.0, 5.5], "bonds_at_the_saddle": "C–H 1.41 Å", "log10_prefactor": 15.3}, {"step": "CCHCHCHCC* → CCHCHCHC* + C*", "times": "2", "rev-vdW-DF2": [-0.56, 0.9, 4.0, 5.6, 6.7], "r²SCAN+rVV10": [-0.75, 0.92, 3.8, 5.4, 6.6], "optB88-vdW": [-0.4, 1.0, 3.0, 4.8, 6.0], "RPBE": [-0.23, 1.04, 2.5, 4.4, 5.7], "bonds_at_the_saddle": "C–C 1.92 Å", "log10_prefactor": 13.5}, {"step": "CCHCHC* → CHCHC* + C*", "times": "1/16", "rev-vdW-DF2": [0.53, 1.65, -3.9, -0.9, 1.2], "r²SCAN+rVV10": [0.42, 1.69, -4.3, -1.3, 0.9], "optB88-vdW": [0.54, 1.65, -4.0, -0.9, 1.2], "RPBE": [0.57, 1.69, -4.3, -1.2, 0.9], "bonds_at_the_saddle": "C–C 2.13 Å", "log10_prefactor": 13.6}, {"step": "CHCHC* → CHC* + CH*", "times": "1/16", "rev-vdW-DF2": [0.0, 1.27, 0.6, 2.9, 4.5], "r²SCAN+rVV10": [-0.08, 1.32, 0.2, 2.5, 4.1], "optB88-vdW": [0.05, 1.3, 0.4, 2.7, 4.3], "RPBE": [0.01, 1.29, 0.5, 2.8, 4.4], "bonds_at_the_saddle": "C–C 2.00 Å", "log10_prefactor": 14.1}, {"step": "CHC* → CH* + C*", "times": "1/16", "rev-vdW-DF2": [-0.72, 0.72, 5.1, 6.4, 7.3], "r²SCAN+rVV10": [-0.79, 0.73, 5.1, 6.4, 7.3], "optB88-vdW": [-0.68, 0.74, 5.0, 6.3, 7.2], "RPBE": [-0.65, 0.76, 4.8, 6.1, 7.1], "bonds_at_the_saddle": "C–C 2.29 Å", "log10_prefactor": 12.8}, {"step": "C* + H* → CH*", "times": "17/8", "rev-vdW-DF2": [-0.47, 0.63, 6.5, 7.6, 8.4], "r²SCAN+rVV10": [-0.37, 0.68, 6.0, 7.2, 8.1], "optB88-vdW": [-0.5, 0.66, 6.2, 7.3, 8.2], "RPBE": [-0.54, 0.62, 6.6, 7.7, 8.5], "bonds_at_the_saddle": "C–H 1.53 Å", "log10_prefactor": 13.2}, {"step": "CH* + N* → HCN*", "times": "9/4", "rev-vdW-DF2": [0.89, 1.75, -5.2, -1.9, 0.4], "r²SCAN+rVV10": [0.99, 1.85, -6.3, -2.8, -0.4], "optB88-vdW": [0.82, 1.75, -5.2, -2.0, 0.3], "RPBE": [0.8, 1.7, -4.7, -1.5, 0.7], "bonds_at_the_saddle": "C–N 1.71 Å", "log10_prefactor": 13.5}, {"step": "HCN* → HCN(g)", "times": "9/4", "rev-vdW-DF2": [1.42, 1.42, 2.4, 5.0, 6.7], "r²SCAN+rVV10": [1.67, 1.67, -0.2, 2.8, 4.9], "optB88-vdW": [1.27, 1.27, 3.9, 6.2, 7.8], "RPBE": [0.67, 0.67, 10.3, 11.5, 12.3], "log10_prefactor": 17.4}, {"step": "Ir* → Ir(s)", "reaction_energy_eV": {"rev-vdW-DF2": -1.83, "r²SCAN+rVV10": -1.93, "optB88-vdW": -1.73, "RPBE": -1.72}}]}, {"dose": "(CH3)3CNH2", "sum": "9/4 (CH3)3CNH2(g) + 2 CCHCHCHC* + 55/8 H* → 1/16 CCHCHC* + 75/8 C2H4(g) + 9/4 N*", "steps": [{"step": "(CH3)3CNH2(g) → (CH3)3CNH2*", "times": "9/4", "rev-vdW-DF2": [-1.57, 0.0, 5.0, 4.9, 4.9], "r²SCAN+rVV10": [-1.83, 0.0, 5.0, 4.9, 4.9], "optB88-vdW": [-1.62, 0.0, 5.0, 4.9, 4.9], "RPBE": [-0.43, 0.0, 4.1, 3.5, 3.2]}, {"step": "(CH3)3CNH2* → CH3C(CH2)(CH3)NH2* + H*", "times": "9/4", "rev-vdW-DF2": [-0.23, 0.63, 7.0, 8.0, 8.7], "r²SCAN+rVV10": [-0.35, 0.56, 7.8, 8.6, 9.2], "optB88-vdW": [-0.16, 0.75, 5.7, 6.9, 7.8], "RPBE": [0.06, 0.9, 4.2, 5.7, 6.7], "bonds_at_the_saddle": "C–H 1.48 Å", "log10_prefactor": 13.5}, {"step": "CH3C(CH2)(CH3)NH2* → CH3C(CH)(CH3)NH2* + H*", "times": "9/4", "rev-vdW-DF2": [-0.25, 0.37, 10.0, 10.5, 10.9], "r²SCAN+rVV10": [-0.32, 0.31, 10.6, 11.0, 11.3], "optB88-vdW": [-0.17, 0.47, 8.9, 9.6, 10.1], "RPBE": [-0.16, 0.46, 8.9, 9.7, 10.2], "bonds_at_the_saddle": "C–H 1.47 Å", "log10_prefactor": 13.7}, {"step": "CH3C(CH)(CH3)NH2* → CH3C(C)(CH3)NH2* + H*", "times": "9/4", "rev-vdW-DF2": [-0.16, 0.48, 9.4, 10.1, 10.6], "r²SCAN+rVV10": [-0.24, 0.44, 9.9, 10.5, 11.0], "optB88-vdW": [-0.09, 0.55, 8.7, 9.5, 10.1], "RPBE": [-0.1, 0.55, 8.7, 9.5, 10.1], "bonds_at_the_saddle": "C–H 1.50 Å", "log10_prefactor": 14.3}, {"step": "CH3C(C)(CH3)NH2* → CH3C(C)CH3* + NH2*", "times": "9/4", "rev-vdW-DF2": [-0.23, 0.98, 5.4, 7.0, 8.2], "r²SCAN+rVV10": [-0.32, 1.09, 4.2, 6.0, 7.4], "optB88-vdW": [-0.21, 0.89, 6.3, 7.8, 8.9], "RPBE": [-0.14, 0.89, 6.3, 7.8, 8.9], "bonds_at_the_saddle": "C–N 2.55 Å", "log10_prefactor": 15.6}, {"step": "CCHCHCHC* → CHCHCHC* + C*", "times": "2", "rev-vdW-DF2": [0.59, 1.66, -4.9, -1.9, 0.2], "r²SCAN+rVV10": [0.45, 1.64, -4.8, -1.8, 0.3], "optB88-vdW": [0.71, 1.67, -5.1, -2.1, 0.1], "RPBE": [0.73, 1.72, -5.6, -2.5, -0.3], "bonds_at_the_saddle": "C–C 2.58 Å", "log10_prefactor": 12.6}, {"step": "CH3C(C)CH3* → CH3C(C)CH2* + H*", "times": "9/4", "rev-vdW-DF2": [-0.01, 0.75, 5.8, 7.0, 7.9], "r²SCAN+rVV10": [-0.07, 0.71, 6.2, 7.3, 8.1], "optB88-vdW": [0.05, 0.85, 4.7, 6.1, 7.1], "RPBE": [0.14, 0.89, 4.3, 5.7, 6.8], "bonds_at_the_saddle": "C–H 1.47 Å", "log10_prefactor": 13.6}, {"step": "CH3C(C)CH2* → CH3C(C)CH* + H*", "times": "9/4", "rev-vdW-DF2": [0.07, 0.68, 7.1, 8.2, 9.0], "r²SCAN+rVV10": [-0.04, 0.6, 7.9, 8.9, 9.5], "optB88-vdW": [0.15, 0.79, 5.9, 7.2, 8.1], "RPBE": [0.13, 0.74, 6.5, 7.7, 8.5], "bonds_at_the_saddle": "C–H 1.46 Å", "log10_prefactor": 14.2}, {"step": "CH3C(C)CH* → CH3C(C)C* + H*", "times": "9/4", "rev-vdW-DF2": [0.35, 0.85, 5.3, 6.7, 7.7], "r²SCAN+rVV10": [0.31, 0.83, 5.5, 6.9, 7.8], "optB88-vdW": [0.4, 0.94, 4.4, 5.9, 7.0], "RPBE": [0.4, 0.92, 4.6, 6.1, 7.1], "bonds_at_the_saddle": "C–H 1.54 Å", "log10_prefactor": 14.2}, {"step": "CH3C(C)C* → CH3CC* + C*", "times": "9/4", "rev-vdW-DF2": [0.09, 1.1, 2.5, 4.4, 5.9], "r²SCAN+rVV10": [-0.06, 1.11, 2.4, 4.4, 5.8], "optB88-vdW": [0.1, 1.1, 2.5, 4.4, 5.9], "RPBE": [0.11, 1.12, 2.3, 4.3, 5.7], "bonds_at_the_saddle": "C–C 2.18 Å", "log10_prefactor": 14.1}, {"step": "CHCHCHC* → CCHCHC* + H*", "times": "2", "rev-vdW-DF2": [-0.28, 0.32, 11.0, 11.4, 11.7], "r²SCAN+rVV10": [-0.36, 0.27, 11.6, 11.9, 12.1], "optB88-vdW": [-0.21, 0.43, 9.9, 10.5, 11.0], "RPBE": [-0.22, 0.39, 10.3, 10.8, 11.2], "bonds_at_the_saddle": "C–H 1.46 Å", "log10_prefactor": 14.3}, {"step": "CCHCHC* → CHCHC* + C*", "times": "31/16", "values": "as above"}, {"step": "CHCHC* → CHC* + CH*", "times": "31/16", "values": "as above"}, {"step": "CH3CC* → CH3C* + C*", "times": "9/4", "rev-vdW-DF2": [-0.75, 0.71, 5.7, 6.9, 7.8], "r²SCAN+rVV10": [-0.83, 0.73, 5.4, 6.7, 7.6], "optB88-vdW": [-0.71, 0.77, 5.0, 6.4, 7.3], "RPBE": [-0.67, 0.77, 5.1, 6.4, 7.4], "bonds_at_the_saddle": "C–C 1.92 Å", "log10_prefactor": 13.1}, {"step": "CH3C* → CH2C* + H*", "times": "9/4", "rev-vdW-DF2": [0.2, 0.93, 3.9, 5.5, 6.6], "r²SCAN+rVV10": [0.08, 0.85, 4.8, 6.2, 7.1], "optB88-vdW": [0.26, 1.02, 3.0, 4.7, 5.9], "RPBE": [0.36, 1.09, 2.2, 4.1, 5.4], "bonds_at_the_saddle": "C–H 1.57 Å", "log10_prefactor": 13.6}, {"step": "NH2* → NH* + H*", "times": "9/4", "rev-vdW-DF2": [-0.21, 1.04, 3.8, 5.5, 6.6], "r²SCAN+rVV10": [-0.25, 1.05, 3.7, 5.4, 6.6], "optB88-vdW": [-0.19, 1.1, 3.2, 5.0, 6.2], "RPBE": [-0.15, 1.13, 2.9, 4.7, 6.0], "bonds_at_the_saddle": "N–H 1.36 Å", "log10_prefactor": 14.6}, {"step": "NH* → H* + N*", "times": "9/4", "rev-vdW-DF2": [0.21, 1.19, 2.1, 4.1, 5.5], "r²SCAN+rVV10": [0.14, 1.21, 2.0, 4.0, 5.4], "optB88-vdW": [0.23, 1.24, 1.6, 3.7, 5.1], "RPBE": [0.23, 1.2, 2.1, 4.1, 5.5], "bonds_at_the_saddle": "N–H 1.41 Å", "log10_prefactor": 14.6}, {"step": "CHC* + H* → CH2C*", "times": "31/16", "rev-vdW-DF2": [-0.66, 0.78, 5.0, 6.4, 7.3], "r²SCAN+rVV10": [-0.58, 0.89, 3.8, 5.4, 6.5], "optB88-vdW": [-0.72, 0.78, 4.9, 6.3, 7.3], "RPBE": [-0.75, 0.8, 4.7, 6.1, 7.1], "bonds_at_the_saddle": "C–H 1.60 Å", "log10_prefactor": 13.2}, {"step": "CH2C* + H* → CH2CH*", "times": "67/16", "rev-vdW-DF2": [0.45, 0.62, 6.2, 7.3, 8.1], "r²SCAN+rVV10": [0.6, 0.64, 5.5, 6.8, 7.7], "optB88-vdW": [0.39, 0.65, 6.0, 7.1, 8.0], "RPBE": [0.42, 0.62, 6.3, 7.4, 8.2], "bonds_at_the_saddle": "C–H 1.39 Å", "log10_prefactor": 12.8}, {"step": "C* + H* → CH*", "times": "135/16", "values": "as above"}, {"step": "2 CH* → C2H2*", "times": "83/16", "rev-vdW-DF2": [0.63, 1.26, -0.6, 1.8, 3.5], "r²SCAN+rVV10": [0.71, 1.31, -1.2, 1.3, 3.0], "optB88-vdW": [0.56, 1.23, -0.3, 2.0, 3.6], "RPBE": [0.58, 1.23, -0.3, 2.0, 3.6], "bonds_at_the_saddle": "C–C 2.33 Å", "log10_prefactor": 12.9}, {"step": "C2H2* + H* → CH2CH*", "times": "83/16", "rev-vdW-DF2": [0.35, 0.67, 5.7, 6.9, 7.8], "r²SCAN+rVV10": [0.48, 0.69, 5.4, 6.7, 7.6], "optB88-vdW": [0.29, 0.71, 5.3, 6.6, 7.5], "RPBE": [0.29, 0.67, 5.7, 6.9, 7.8], "bonds_at_the_saddle": "C–H 1.37 Å", "log10_prefactor": 12.8}, {"step": "CH2CH* + H* → C2H4*", "times": "75/8", "rev-vdW-DF2": [0.17, 0.45, 8.0, 8.8, 9.4], "r²SCAN+rVV10": [0.25, 0.45, 8.0, 8.8, 9.4], "optB88-vdW": [0.08, 0.48, 7.6, 8.5, 9.2], "RPBE": [0.06, 0.45, 8.0, 8.8, 9.4], "bonds_at_the_saddle": "C–H 1.48 Å", "log10_prefactor": 12.7}, {"step": "C2H4* → C2H4(g)", "times": "75/8", "rev-vdW-DF2": [1.39, 1.39, 2.7, 5.1, 6.8], "r²SCAN+rVV10": [1.6, 1.6, 0.4, 3.2, 5.2], "optB88-vdW": [1.35, 1.35, 3.1, 5.5, 7.1], "RPBE": [0.61, 0.61, 11.0, 12.0, 12.7], "log10_prefactor": 17.3}]}]}, "competing_reactions": {"fastest_steps_of_each_reactant_and_ligand": {"Ir(MeCp)(chd)*": [{"step": "Ir(MeCp)(chd)* → Ir(chd)* + (MeCp)*", "note": "Its top isn't a converged saddle, but is held where a learned potential's was.", "rev-vdW-DF2": [-2.94, 0.32, 9.7, 10.1, 10.4], "r²SCAN+rVV10": [-3.18, 0.25, 10.5, 10.8, 11.0], "optB88-vdW": [-2.81, 0.43, 8.5, 9.1, 9.6], "RPBE": [-2.25, 1.01, 2.3, 4.0, 5.2], "log10_prefactor": 12.9}, {"step": "Ir(MeCp)(chd)* → Ir(cyclo[CH2CHCHCHCHCH])(MeCp)* + H*", "values": "as above"}, {"step": "Ir(MeCp)(chd)* → Ir(cyclo[C(CH2)CHCHCHCH])(chd)* + H*", "rev-vdW-DF2": [-2.82, 0.6, 7.7, 8.8, 9.5], "r²SCAN+rVV10": [-3.1, 0.62, 7.5, 8.6, 9.3], "optB88-vdW": [-2.63, 0.71, 6.6, 7.8, 8.7], "RPBE": [-1.71, 0.58, 8.0, 9.0, 9.7], "bonds_at_the_saddle": "C–H 1.44 Å", "log10_prefactor": 14.1}, {"step": "Ir(MeCp)(chd)* → Ir(MeCp)(chd)(g)", "rev-vdW-DF2": [1.18, 1.18, 5.9, 8.1, 9.6], "r²SCAN+rVV10": [1.57, 1.57, 1.8, 4.6, 6.6], "optB88-vdW": [1.26, 1.26, 5.0, 7.3, 8.9], "RPBE": [-0.53, 0.0, 13.0, 13.1, 13.1], "log10_prefactor": 18.5}], "(CH3)3CNH2*": [{"step": "(CH3)3CNH2* → CH3C(CH2)(CH3)NH2* + H*", "values": "as above"}, {"step": "(CH3)3CNH2* → (CH3)3CNH2(g)", "rev-vdW-DF2": [1.57, 1.57, 1.7, 4.4, 6.3], "r²SCAN+rVV10": [1.83, 1.83, -1.1, 2.1, 4.4], "optB88-vdW": [1.62, 1.62, 1.2, 4.0, 6.0], "RPBE": [0.43, 0.43, 13.0, 13.1, 13.1], "log10_prefactor": 18.2}], "(MeCp)*": [{"step": "(MeCp)* → cyclo[C(CH2)CHCHCHCH]* + H*", "rev-vdW-DF2": [-0.49, 0.51, 9.1, 9.9, 10.4], "r²SCAN+rVV10": [-0.62, 0.43, 9.9, 10.5, 11.0], "optB88-vdW": [-0.43, 0.61, 8.0, 9.0, 9.6], "RPBE": [-0.32, 0.66, 7.5, 8.5, 9.3], "bonds_at_the_saddle": "C–H 1.38 Å", "log10_prefactor": 14.3}], "chd*": [{"step": "chd* → cyclo[CH2CHCHCHCHCH]* + H*", "rev-vdW-DF2": [-0.48, 0.44, 9.2, 9.8, 10.3], "r²SCAN+rVV10": [-0.6, 0.4, 9.6, 10.2, 10.6], "optB88-vdW": [-0.42, 0.53, 8.2, 9.0, 9.6], "RPBE": [-0.35, 0.56, 7.9, 8.8, 9.4], "bonds_at_the_saddle": "C–H 1.48 Å", "log10_prefactor": 13.7}, {"step": "chd* → chd(g)", "rev-vdW-DF2": [2.53, 2.53, -7.9, -3.2, 0.0], "r²SCAN+rVV10": [2.96, 2.96, -12.5, -7.0, -3.3], "optB88-vdW": [2.38, 2.38, -6.3, -1.9, 1.1], "RPBE": [0.81, 0.81, 10.5, 11.9, 12.9], "log10_prefactor": 19.0}]}, "the_precursor_alone": {"about": "One dose and purge of the precursor on the clean face at 400 °C, in rev-vdW-DF2's simulation.", "gases_given_off_less_taken_up_per_nm2": {"H2(g)": 6.2, "Ir(MeCp)(chd)(g)": -1.7, "C6H6(g)": 0.55}, "left_on_each_nm2": {"CCHCHCHC*": 2.6, "CCHCHC*": 0.82, "C*": 0.56}, "one_of_its_routes": "Ir(MeCp)(chd)(g) → Ir(s) + C6H6(g) + CCHCHCHC* + 3 H2(g) + C*", "steps": [{"step": "Ir(MeCp)(chd)(g) → Ir(MeCp)(chd)*", "values": "as above"}, {"step": "Ir(MeCp)(chd)* → Ir(chd)* + (MeCp)*", "values": "as above"}, {"step": "Ir(chd)* → Ir(cyclo[CH2CHCHCHCHCH])* + H*", "rev-vdW-DF2": [-0.08, 0.57, 8.1, 8.8, 9.4], "r²SCAN+rVV10": [-0.14, 0.59, 7.8, 8.7, 9.2], "optB88-vdW": [-0.04, 0.58, 8.0, 8.8, 9.3], "RPBE": [0.04, 0.87, 4.9, 6.2, 7.2], "bonds_at_the_saddle": "C–H 1.53 Å", "log10_prefactor": 13.9}, {"step": "Ir(cyclo[CH2CHCHCHCHCH])* → Ir* + cyclo[CH2CHCHCHCHCH]*", "rev-vdW-DF2": [0.1, 0.68, 4.5, 5.6, 6.4], "r²SCAN+rVV10": [0.0, 0.62, 5.2, 6.2, 6.9], "optB88-vdW": [0.19, 0.78, 3.5, 4.8, 5.7], "RPBE": [0.91, 1.55, -4.7, -2.0, -0.1], "bonds_at_the_saddle": "Ir–C 2.31 Å", "log10_prefactor": 11.6}, {"step": "cyclo[CH2CHCHCHCHCH]* → C6H6* + H*", "values": "as above"}, {"step": "(MeCp)* → cyclo[C(CH2)CHCHCHCH]* + H*", "values": "as above"}, {"step": "cyclo[C(CH2)CHCHCHCH]* → cyclo[C(CH)CHCHCHCH]* + H*", "values": "as above"}, {"step": "C6H6* → C6H6(g)", "rev-vdW-DF2": [2.29, 2.29, -6.0, -1.8, 1.1], "r²SCAN+rVV10": [2.73, 2.73, -10.8, -5.8, -2.3], "optB88-vdW": [2.04, 2.04, -3.4, 0.3, 2.9], "RPBE": [0.5, 0.5, 13.0, 13.1, 13.1], "log10_prefactor": 18.3}, {"step": "cyclo[C(CH)CHCHCHCH]* → cyclo[C(C)CHCHCHCH]* + H*", "values": "as above"}, {"step": "cyclo[C(C)CHCHCHCH]* → cyclo[C(C)CCHCHCH]* + H*", "values": "as above"}, {"step": "cyclo[C(C)CCHCHCH]* → CCHCHCHCC*", "values": "as above"}, {"step": "CCHCHCHCC* → CCHCHCHC* + C*", "values": "as above"}, {"step": "2 H* → H2*", "times": "3", "rev-vdW-DF2": [0.96, 1.01, 4.0, 6.0, 7.3], "r²SCAN+rVV10": [1.18, 1.19, 2.2, 4.4, 6.0], "optB88-vdW": [0.88, 0.95, 4.7, 6.5, 7.8], "RPBE": [0.77, 0.93, 4.9, 6.7, 7.9], "bonds_at_the_saddle": "H–H 0.76 Å", "log10_prefactor": 14.9}, {"step": "H2* → H2(g)", "times": "3", "rev-vdW-DF2": [0.05, 0.05, 11.1, 11.0, 11.0], "r²SCAN+rVV10": [0.06, 0.06, 11.0, 10.9, 10.9], "optB88-vdW": [0.06, 0.06, 11.0, 10.9, 10.9], "RPBE": [-0.02, 0.0, 11.8, 11.6, 11.5], "log10_prefactor": 11.4}, {"step": "Ir* → Ir(s)", "values": "as above"}]}, "by_thermodynamics": {"about": "Each reactant's most favourable overall reaction by itself or with the film, whatever its rate, among the calculated solids and this network's gases, by rev-vdW-DF2's free energy at 300 °C.", "Ir(MeCp)(chd)": {"reaction": "Ir(MeCp)(chd)(g) → Ir(s) + 33/4 C(s) + 15/4 CH4(g)", "electronic energy, and free energy at 200, 300 and 400 °C with each gas at 1 bar, in eV": {"rev-vdW-DF2": [-5.45, -7.22, -7.55, -7.87], "r²SCAN+rVV10": [-5.63, -7.41, -7.73, -8.05], "optB88-vdW": [-5.64, -7.41, -7.74, -8.06], "RPBE": [-4.45, -6.23, -6.56, -6.87]}, "agreement": "The functionals agree on the sign at 300 °C, where they differ by up to 1.18 eV, or 16% of its mean size."}, "(CH3)3CNH2": {"reaction": "(CH3)3CNH2(g) → 5/4 C(s) + 1/2 N2(g) + 11/4 CH4(g)", "electronic energy, and free energy at 200, 300 and 400 °C with each gas at 1 bar, in eV": {"rev-vdW-DF2": [-0.53, -2.19, -2.48, -2.77], "r²SCAN+rVV10": [-0.49, -2.15, -2.44, -2.73], "optB88-vdW": [-0.62, -2.29, -2.58, -2.87], "RPBE": [-0.92, -2.58, -2.88, -3.17]}, "agreement": "The functionals agree on the sign at 300 °C, where they differ by up to 0.44 eV, or 17% of its mean size."}}, "decomposition_in_the_gas": {"method": "Single points in Gaussian bases in our DFT code, on PBE0-D3(BJ) structures, for the single steps that a search with the learned potential OrbMol-v2 found likeliest. Saddles have transition-state theory's rates, and bonds that break without one a ceiling, from rejoining at every collision. The rates are for 10 Pa of the vapour in 100 Pa of N2, and are forward ones alone, so less is lost where the products rejoin. Surfaces, chains and routes of several steps aren't counted, and can be far faster. Against 5 measured rates of silanes' and aluminium alkyls' eliminations at high pressure, the rates were off by a mean factor of 18.1 in ωB97M-V, 19.8 in PBE0-D3(BJ) and 86.0 in r²SCAN-D4. As free-energy barriers, in ωB97M-V, 8 differences between them of over 0.2 eV (0.68 on average) were 29% off, and 100% had the right sign. So ωB97M-V missed our pass mark (tenfold, with differences under 50% off and 85% right in sign). No transition metal's rate was checked, nor the slowing at low pressure. These rates aren't in the simulation.", "Ir(MeCp)(chd)": {"fastest_at_400_°C": "Ir(MeCp)(chd) → IrH(chd) + cyclo[C(CH2)CHCHCHCH]", "doubts": ["A cyclic diene can pass its hydrogens to the metal and on to another ligand, or lose them as H2, in several steps, which the total lacks."], "log10 of a ceiling on the calculated channels' forward rate per second at 200, 300 and 400 °C": {"ωB97M-V": [-22.2, -14.9, -9.7], "PBE0-D3(BJ)": [-22.1, -14.8, -9.7], "r²SCAN-D4": [-19.7, -12.8, -7.9], "ωB97M(2)": [-24.3, -16.7, -11.3], "CCSD(T)": [-21.0, -13.8, -8.8]}}, "(CH3)3CNH2": {"fastest_at_400_°C": "(CH3)3CNH2 → CH3C(CH3)NH2 + CH3", "log10 of a ceiling on the calculated channels' forward rate per second at 200, 300 and 400 °C": {"ωB97M-V": [-17.9, -11.6, -7.0], "PBE0-D3(BJ)": [-16.1, -9.9, -5.6], "r²SCAN-D4": [-13.8, -7.9, -3.9], "ωB97M(2)": [-18.6, -12.3, -7.6], "CCSD(T)": [-18.3, -11.8, -7.1]}}}}, "simulated_growth": {"about": "Simulated every 25 °C. Growth is the metal's atoms a nm² in the last cycle, and counts from 0.15. It's unlimited, as in chemical vapour deposition, if it's over 30 or if a dose of the precursor by itself still deposits over a quarter as much after 200 to 1,900 s of it, on the shared steps, which lack any traps or routes that this cycle's add. That deposit may then still be changing, by tenfold or more. What one reactant deposits otherwise is named at about that share, and etching is a net loss of the metal. Such rates assume an endless supply of gas. Self-limited growth needn't be saturated, since the cycle may clear the residues that stop a reactant by itself. A window is where growth is self-limited, the metal's share of the deposit is within 9 at.% of the film's, the precursor doesn't go on depositing with its residues, and no foreign solid is named. One is named only if it's favoured at the end of every dose (in unlimited growth, of the precursor's), among the elements and the incomplete set of compounds, nearly all binary, that were calculated. The face also has to hold over one atom a nm² of each of its foreign elements, even if only in whole ligands, so a solid may be favoured within a window too. Of several, the one that gains most for each of its atoms is named, though another may be more stable. All four functionals put every checked deposition from a halide, a carbonyl or RuO4 too far uphill, by about half of its enthalpy's mean size, so a lack of growth, or etching, may be false even where they agree.", "doubt": "The precursor's carbon has no sink in the model's main runs, so any that stays shuts the face, and limits the growth by assumption. A lack of deposition by the precursor alone, or a window's upper end, is therefore no sign that it's stable. In the other limit, if its carbon can also become graphite with no barrier, which may be too easy, the precursor alone first goes on depositing at 425 °C in rev-vdW-DF2. Only bare C atoms and chains become graphite, so any other fragments can jam the face, and delay that by over 100 K.", "rev-vdW-DF2": {"outcomes": {"50 to 650 °C": "no growth of Ir, with solid C favoured"}, "°C": [100, 150, 200, 250, 300, 350, 400], "Ir in a cycle": [0, 0, 0, 0, 0, 0, 0], "Ir from the precursor alone, with no sink for its carbon": [0, 0, 0, 0, 0, 0, 0], "Ir from the precursor alone, if its residues can form solids, and its carbon graphite, with no barrier": [0, 0, 0, 0, 0, 0, 0], "C left in broken ligands by its first dose": [15, 14, 15, 15, 17, 18, 17], "at_400_°C_where_the_cycles_give_no_growth": {"left_on_each_nm2": {"CCHCHCHC*": 2.6, "CCHCHC*": 1.5, "N*": 0.42}, "most_limiting_step": "None was confirmed. Making Ir(MeCp)(chd)* → Ir(cyclo[C(CH2)CHCHCHCH])(chd)* + H* ten times faster both ways raises the growth a few cycles later from 3.5e-06 to 3.5e-05, the most of 30 tried that pile up no residue, but that gain fades. Over the last 20 of 200 more cycles the mean growth is 2.2e-06 with that haste, and 1.9e-07 without. No other step was followed so long."}}, "r²SCAN+rVV10": {"outcomes": {"50 to 650 °C": "no growth of Ir, with solid C favoured"}, "°C": [100, 150, 200, 250, 300, 350, 400], "Ir in a cycle": [0, 0, 0, 0, 0, 0, 0], "Ir from the precursor alone, with no sink for its carbon": [0, 0, 0, 0, 0, 0, 0], "Ir from the precursor alone, if its residues can form solids, and its carbon graphite, with no barrier": [0, 0, 0, 0, 0, 0, 0], "C left in broken ligands by its first dose": [15, 16, 16, 16, 18, 19, 19], "at_400_°C_where_the_cycles_give_no_growth": {"left_on_each_nm2": {"CCHCHCHC*": 3.2, "CCHCHC*": 0.84}, "most_limiting_step": "The face is still slowly filling with C, of which the doses remove less than they bring."}}, "optB88-vdW": {"outcomes": {"50 to 650 °C": "no growth of Ir, with solid C favoured"}, "°C": [100, 150, 200, 250, 300, 350, 400], "Ir in a cycle": [0, 0, 0, 0, 0, 0, 0], "Ir from the precursor alone, with no sink for its carbon": [0.018, 0, 0, 0, 0, 0, 0], "Ir from the precursor alone, if its residues can form solids, and its carbon graphite, with no barrier": [0.025, 0, 0, 0, 0, 0, 1.5], "C left in broken ligands by its first dose": [13, 16, 16, 17, 18, 19, 18], "at_400_°C_where_the_cycles_give_no_growth": {"left_on_each_nm2": {"CCHCHCHC*": 3.0, "CCHCHC*": 1.0, "N*": 0.17}, "most_limiting_step": "Ir(MeCp)(chd)* → Ir(cyclo[C(CH2)CHCHCHCH])(chd)* + H*, in the dose and purge of Ir(MeCp)(chd). Its barrier on the bare face is 0.71 eV. Made ten times faster both ways, it raises the growth a few cycles later from 2.2e-05 to 0.00022, the most of 25 tried that pile up no residue. Over the last 20 of 200 more cycles the mean growth is 0.00022 with that haste, and 2.1e-05 without."}}, "RPBE": {"outcomes": {"50 to 200 °C": "no growth of Ir", "225 to 650 °C": "no growth of Ir, with solid C favoured"}, "°C": [100, 150, 200, 250, 300, 350, 400], "Ir in a cycle": [0, 0, 0, 0, 0, 0, 0], "Ir from the precursor alone, with no sink for its carbon": [0, 0, 0, 0, 0, 0, 0], "Ir from the precursor alone, if its residues can form solids, and its carbon graphite, with no barrier": [0, 0, 0, 0, 0, 0, 0], "C left in broken ligands by its first dose": [0, 0, 0, 0, 0, 0, 0], "at_400_°C_where_the_cycles_give_no_growth": {"left_on_each_nm2": {"C*": 2.4}, "most_limiting_step": "The face is still slowly filling with C, of which the doses remove less than they bring."}}, "rev-vdW-DF2, if every adsorbate crowds every other": {"50 to 650 °C": "no growth of Ir, with solid C favoured"}}, "one_simulated_cycle": {"about": "Cycle 100 of rev-vdW-DF2's simulation at 400 °C, on each nm². Only the largest amounts are given.", "doses": [{"dose": "Ir(MeCp)(chd)", "gases_given_off_less_taken_up": {}, "left_after_its_purge": {"CCHCHCHC*": 2.6, "CCHCHC*": 1.5, "N*": 0.42}}, {"dose": "(CH3)3CNH2", "gases_given_off_less_taken_up": {}, "left_after_its_purge": {"CCHCHCHC*": 2.6, "CCHCHC*": 1.5, "N*": 0.42}}]}, "simulated_window_up_to_400_°C": {"rev-vdW-DF2": "none", "r²SCAN+rVV10": "none", "optB88-vdW": "none", "RPBE": "none", "agreement": "No functional has one.", "rev-vdW-DF2, if every adsorbate crowds every other": "none"}}